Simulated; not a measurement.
{"formula": "FeNF2", "space_group": "C2/m", "property": "effective masses", "method": {"name": "r²SCAN+U+rVV10 without spin–orbit coupling or phonons, as the bare bands' conductivity masses, averaged over each edge's carriers at 300 K", "program": "The DFT code and BoltzTraP2 26.3.1"}, "notes": ["The layers lie in the bc plane.", "A carrier's mass is the harmonic mean over directions.", "The distance to the next band is the least at one k-point, among the states within 0.1 eV of the edge.", "A density-of-states mass is that of one band with both spins which would hold as many carriers.", "The moments are held in their order, which a real crystal may have lost at 300 K. Another order, even of nearly the same energy, can halve or double a heavy mass.", "Values are capped at 50 mₑ. A heavier mass is only rough, and the interpolation's noise can make it far too light.", "These masses can depend strongly on the U, and with the same U two codes differed by a quarter in one of our tests. Real carriers in such a crystal may hop as small polarons, which are left out.", "Coordinates of k are in the reciprocal axes of the conventional cell.", "The remaining notes are on the crystal's structure and ground state.", "In our tests on five chlorides and bromides, the gap in r²SCAN with a U was up to 1.5 eV too narrow. We have tested no fluoride, whose gap may be several eV too narrow.", "r²SCAN+U+rVV10 can choose the wrong magnetic order, or give one to a crystal that really has none."], "caution": "Some of these results are doubtful; see the notes after them.", "structure": {"cell": {"a": 14.122, "b": 3.335, "c": 5.456, "beta": 91.78}, "sites": [["Fe", "4i", 0.2478, 0, 0.2506], ["N", "4i", 0.0101, 0, 0.0976], ["F", "4i", 0.1842, 0, 0.5742], ["F", "4i", 0.3163, 0, 0.9323]], "relaxed_in": "r²SCAN+U+rVV10 (U = 2.5 eV on Fe)", "starting_structure": "a calculated one from the Alexandria database"}, "values": {"electron_mass_mₑ": 13, "electron_masses_by_direction_mₑ": {"along c": 7.7, "along b": 11, "normal to the bc plane": "over 50"}, "electron_mass_within_layers_mₑ": 9.0, "electron_density_of_states_mass_mₑ": 13, "effective_density_of_conduction_states_at_300_K_per_cm3": 1.2e+21, "conduction_bottom_at": "zone-boundary point k = (0.5, 0.5, −0.5)", "distance_to_the_next_conduction_band_of_its_spin_eV": 0.0, "distance_to_the_conduction_bottom_of_the_other_spin_eV": 0.07, "hole_mass_mₑ": 17, "hole_masses_by_direction_mₑ": {"along c": 11, "along b": 12, "normal to the bc plane": "over 50"}, "hole_mass_within_layers_mₑ": 11, "hole_density_of_states_mass_mₑ": 14, "effective_density_of_valence_states_at_300_K_per_cm3": 1.3e+21, "valence_top_at": "near k = (1, 0.2, 0)", "distance_to_the_next_valence_band_of_its_spin_eV": 0.03, "distance_to_the_valence_top_of_the_other_spin_eV": 1.56}, "ground_state": {"method": "r²SCAN+U+rVV10", "program": "dft", "energy_above_hull_meV_per_atom": 99, "magnetic_order": "ferromagnetic", "kind_of_order_is_decided_in_this_method": false}, "notes_on_the_results": {"notes": ["Electrons, whose edge lies at the zone-boundary point k = (0.5, 0.5, −0.5): 7.72 mₑ along c, 10.8 along b and 450 normal to the bc plane, with a harmonic mean of 13.4. Within the layers the mass runs from 7.72 mₑ along c to 10.8 along b, with a harmonic mean of 9.01. Their density-of-states mass, that of one band with both spins which would hold as many carriers as all their valleys do, is 13.0 mₑ. At the edge's own wavevector, the next band of its spin lies 0.01 eV higher. Among the states within 0.1 eV of the edge, that vertical distance falls to zero. The other spin's edge lies about 0.07 eV higher.", "Holes, whose edge lies at a point near k = (1, 0.2, 0): 10.8 mₑ along c, 12.1 along b and 2500 normal to the bc plane, with a harmonic mean of 17.1. Within the layers the mass runs from 10.8 mₑ along c to 12.1 along b, with a harmonic mean of 11.4. Their density-of-states mass, that of one band with both spins which would hold as many carriers as all their valleys do, is 14.0 mₑ. At the edge's own wavevector, the next band of its spin lies 0.24 eV lower. Among the states within 0.1 eV of the edge, that vertical distance falls to about 0.03 eV. The other spin's edge lies about 1.56 eV lower.", "The remaining notes are on the crystal's structure and ground state.", "The crystal's relaxation moved far from the starting structure.", "The crystal's relaxation began in space group P-1 with 8 atoms in the primitive cell, and ended within 0.03 Å of the higher symmetry of space group C2/m.", "The magnetic order is undecided, since the lowest states are too close to rank with confidence."], "on_the_method": {"known_error": "We have no test on magnets or on bands as narrow as its electrons' and holes', whose masses depend strongly on the functional and the U, and whose real carriers often hop as small polarons."}}, "run_times": {"this_property": ["r²SCAN+U+rVV10 single point with band energies, 6 runs (8 atoms, 384 k-points, spin-polarised): from 13 s (bands at 1 k-point) to 23 s (bands at 304 k-points) on 16 vCPUs (AMD EPYC), summing to 1.8 min.", "BoltzTraP2, band interpolation and Boltzmann transport (8 atoms, 7 bands, 726 irreducible k-points): 20 s on 4 vCPUs (AMD EPYC).", "Together these used 30 vCPU-minutes."]}}